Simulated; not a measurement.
{"formula": "CaIr3B2", "space_group": "P6/mmm", "property": "optical response and colour of a metal", "method": {"name": "r²SCAN", "program": "dft", "known_error": "In our tests on 21 metals, its reflectance near 633 nm missed the measured one by 4 percentage points in the median, but by 19 to 28 in copper, TiN and AuAl₂, and in an earlier test by 38 in VN."}, "notes": ["The spectrum is that of independent particles, without local fields or spin–orbit coupling. The free electrons' damping isn't calculated, but taken as 0.1 eV. The transitions between bands are smeared by 0.1 eV, and their lifetimes, which would smooth peaks and dips, are left out.", "A reflectance is a flat surface's at normal incidence, and the colour is that of its mirror reflection in daylight. They and ε are means over polarisations. The film is free-standing and has that mean ε, and the sunlight is AM1.5G. The sphere is far smaller than the wavelength, and a value for a range is a mean over photon energy. The dip is the lowest clear local minimum from 390 to 750 nm, and its place is only rough.", "The lowest plasmon is taken as the first energy at which ε₁ rises through zero with an ε₂ under 2, or under 5 if that zero is sharp. The strongest peak of energy loss can lie far higher. Over 8 eV ε₁ often grazes zero, so the plasmon can be many eV wide, and another zero could have counted. Its energy hasn't been tested against measurement."], "structure": {"cell": {"a": 5.607, "c": 2.922}, "sites": [["Ca", "1a", 0, 0, 0], ["Ir", "3g", 0.5, 0, 0.5], ["B", "2c", "1/3", "2/3", 0]], "relaxed_in": "r²SCAN", "starting_structure": "a calculated one, made by putting other elements into a structure from the Materials Project or the Crystallography Open Database and relaxing it with the learned potential PET-OMat"}, "values": {"unscreened_plasma_energy_of_free_electrons_eV": 4.2, "polarisation_of_plasmon_and_onset": "none, as they are those of the mean ε", "lowest_plasmon_eV": 18.81, "interband_onset_eV": null, "reflectance_percent": {"450 nm": 44, "550 nm": 47, "633 nm": 43, "650 nm": 41}, "permittivity_at_633_nm": {"ε1": 12, "ε2": 12}, "dip_in_reflectance": {"wavelength_nm": 700, "reflectance_percent": 37}, "interband_ε2": {"0.5 eV": 13, "0.75 eV": 20, "1 eV": 32, "1.25 eV": 15, "1.5 eV": 11, "2 eV": 13, "3 eV": 14, "5 eV": 9.3}, "colour_CIELAB": {"L*": 73, "a*": -2, "b*": 2, "C*": 3}, "sunlight_absorbed_by_an_opaque_piece_percent": 52, "daylight_through_a_10_nm_film_percent": 27, "width_of_hyperbolic_range_eV": 0.0, "absorption_of_a_small_sphere_in_water_um2_per_um3": {"400 to 700 nm": 12, "700 to 1350 nm": 7.6}, "mean_interband_ε2_from_800_to_2500_nm": 19}, "ground_state": {"method": "r²SCAN", "program": "dft", "energy_above_hull_meV_per_atom": 10, "magnetic_order": "none"}, "notes_on_the_results": {"notes": ["The free electrons' plasma energy is 4.20 eV (4.2 across c and 4.3 along c). The mean ε₁ first rises through zero at 0.76 eV, but with an ε₂ of 25 that is too damped to count as a plasmon. The lowest zero that is sharp, or has little loss, is the plasmon at 18.81 eV.", "Up to 8 eV, the mean ε₂ of the transitions between bands has local peaks of 31 at 1.0 eV and 17 at 2.4 eV. It is already over 1 at 0.3 eV, the lowest energy that is looked at, so no onset is given. A clear window, in which it stays under 1 just above the plasmon, is looked for only where the plasmon lies under 5 eV.", "At 633 nm, depending on the polarisation, it reflects 44% across c and 42% along c, a contrast of 2 points.", "Between 0.5 and 5 eV, a small sphere of it in water absorbs with its most prominent peak at 3.93 eV, where its cross-section for each volume is 35 μm² per μm³ and ε is −0.23 + 7.6i for the polarisation that absorbs most. By 5 eV that cross-section has risen further, to 48. The sphere's plasmon needs ε₁ near −3.5 and a small ε₂.", "From 0.68 eV to 0.99 eV, ε₁ is negative for one polarisation and positive for another, and that is the widest of several such stretches. But to count as hyperbolic it has to be larger in size than ε₂ in both, and no such range is 0.05 eV wide. Within that stretch it comes nearest at 0.84 eV, where ε is 8.6 + 34i across c and −4.8 + 15i along c."]}, "run_times": {"this_property": ["r²SCAN single point with independent-particle optics (6 atoms, 960 k-points, 80 bands, k·p interpolation between the k-points): 30 s on 4 vCPUs (AMD EPYC)."]}}